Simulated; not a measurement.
{"formula": "C36H36N2O3Zn", "space_group": "C2", "property": "Bader charges", "method": {"name": "r²SCAN+rVV10, with Bader's analysis of the density", "program": "our DFT code", "known_error": "In our tests on over 100 crystals, our DFT code's and VASP's mean charges of an element differed by 0.01 e in the median, and by about 0.3 e at most, in perchlorates, where our DFT code's match a calculation with all the electrons."}, "notes": ["Sites are numbered by element in the order of the structure's list, and are given only where an element's atoms differ by 0.05 e or more.", "A Bader charge is not an oxidation state: in a salt it's usually smaller, and in an alloy it also counts how the atoms share the space.", "Our own script averages the atoms' charges, and gives any maximum of the density on a bond between two like atoms of a non-metal or metalloid to those atoms.", "The remaining notes are on the crystal's structure and ground state.", "In a crystal of molecules, the gap in r²SCAN+rVV10 was typically 35 to 45% narrower than by G₀W₀ in our tests."], "structure": {"cell": {"a": 15.737, "b": 8.503, "c": 11.373, "beta": 105.4}, "sites": [["N", "4c", 0.116, -0.0019, 0.0359], ["H", "4c", 0.0032, 0.3464, 0.6653], ["H", "4c", 0.025, 0.6507, 0.6752], ["H", "4c", 0.017, 0.9343, 0.1977], ["H", "4c", 0.0273, 0.7619, 0.1145], ["H", "4c", 0.054, 0.9135, 0.6154], ["H", "4c", 0.085, 0.7787, 0.27], ["H", "4c", 0.0964, 0.8433, 0.496], ["H", "4c", 0.0985, 0.3026, 0.529], ["H", "4c", 0.1192, 0.6115, 0.6223], ["H", "4c", 0.0989, 0.3998, 0.2352], ["H", "4c", 0.1253, 0.3686, 0.039], ["H", "4c", 0.1359, 0.5211, 0.4426], ["H", "4c", 0.1471, 0.1184, 0.2659], ["H", "4c", 0.1856, 0.8151, 0.1452], ["H", "4c", 0.2157, 0.9616, 0.3392], ["H", "4c", 0.2187, 0.3952, 0.9037], ["H", "4c", 0.2283, 0.1843, 0.4905], ["H", "4c", 0.2476, 0.0806, 0.2297], ["Zn", "2a", 0, 0.0959, 0], ["C", "4c", 0.0459, 0.8241, 0.5446], ["C", "4c", 0.0521, 0.658, 0.5959], ["C", "4c", 0.0596, 0.2688, 0.692], ["C", "4c", 0.0628, 0.8435, 0.1847], ["C", "4c", 0.0739, 0.1932, 0.8081], ["C", "4c", 0.1129, 0.2453, 0.6173], ["C", "4c", 0.1428, 0.9136, 0.1528], ["C", "4c", 0.1486, 0.0908, 0.8485], ["C", "4c", 0.1593, 0.4666, 0.2692], ["C", "4c", 0.1712, 0.0098, 0.9664], ["C", "4c", 0.188, 0.1472, 0.6541], ["C", "4c", 0.1802, 0.5345, 0.3847], ["C", "4c", 0.1891, 0.4252, 0.071], ["C", "4c", 0.1917, 0.0252, 0.2532], ["C", "4c", 0.2061, 0.0734, 0.7707], ["C", "4c", 0.2143, 0.4854, 0.192], ["C", "4c", 0.2446, 0.1256, 0.5785], ["C", "4c", 0.242, 0.4399, 0.9954], ["O", "2b", 0, 0.5602, 0.5], ["O", "4c", 0.0175, 0.2263, 0.8687]], "relaxed_in": "r²SCAN+rVV10", "starting_structure": "a measured one from the Crystallography Open Database"}, "values": {"mean_charges_e": {"N": -1.27, "H": 0.04, "Zn": 1.29, "C": 0.1, "O": -1.2}, "charges_of_unlike_sites_e": {"H1": 0.06, "H2": 0.01, "H3": 0.0, "H4": 0.01, "H5": 0.03, "H6": 0.02, "H7": 0.01, "H8": 0.06, "H9": 0.02, "H10": 0.09, "H11": 0.08, "H12": 0.06, "H13": 0.02, "H14": 0.02, "H15": 0.01, "H16": 0.06, "H17": 0.05, "H18": 0.01, "C1": 0.01, "C2": 0.47, "C3": -0.04, "C4": -0.03, "C5": 0.77, "C6": -0.04, "C7": 0.38, "C8": -0.05, "C9": -0.06, "C10": 0.63, "C11": 0.0, "C12": -0.05, "C13": -0.04, "C14": -0.03, "C15": -0.03, "C16": -0.01, "C17": -0.05, "C18": -0.05, "O1": -1.1, "O2": -1.24}, "mean_basin_volumes_Å3": {"N": 12.8, "H": 6.6, "Zn": 10.3, "C": 10.1, "O": 14.6}}, "ground_state": {"method": "r²SCAN+rVV10", "program": "our DFT code", "energy_above_hull_meV_per_atom": 146, "magnetic_order": "none"}, "notes_on_the_results": {"notes": ["The basins leave out 7% of the cell, where the density is under 0.001 electrons per bohr³."]}, "run_times": {"this_property": ["Our DFT code, r²SCAN+rVV10 single point with Bader charges (78 atoms, 72 k-points): 2.3 min on 16 vCPUs (Intel Xeon)."]}}